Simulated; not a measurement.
{"material": "amorphous Zr₀.₆Al₀.₄O₁.₈ on monolayer WS₂", "family": "amorphous insulators on monolayer channels", "design": {"channel": "WS2", "host": "Zr", "guest": "Al", "share": 0.4, "nitrogen": 0}, "what": "one periodic stack of amorphous Zr₀.₆Al₀.₄O₁.₈ and monolayer WS₂, with two interfaces", "formula": "Al16W12Zr24H8O76S24", "method": "A stack is periodic, with one perfect trigonal prismatic sheet of 12 formula units between the two faces of a film of the insulator. The film was melted and quenched alone by the learned potential PET-MAD, with every mass set to 25 u, and four hydrogens on each face, which extra anions balance (two H₂O in an oxide). Restraints kept it within 21 Å, the anions apart, and each hydrogen on an anion near its face. That potential, with D3's dispersion, laid the sheet on the film and set the stack's height. Then r²SCAN+rVV10 relaxed its atoms for up to about eight steps at Γ, and r²SCAN at one other k-point lined up the sheet and the film's middle by the potentials at their atoms. The insulator's edges are medians over 6 cells of the glass alone, which PET-MAD quenched and r²SCAN relaxed. They are from PBE0 with 1/ε∞ of exact exchange, in one snapshot of PET-MAD's zero-point and 300 K vibrations. The sheet is cut from the 2H crystal, as r²SCAN+rVV10 relaxes that. Its edges are the free sheet's in HSE06, each moved as spin–orbit coupling moves r²SCAN's. The code is our DFT code, but for the crystal, the spin–orbit shifts and the glass's ε∞, which are VASP's.", "check_against_measurements": {"summary": "This method failed its check, against 20 barriers for holes by photoemission on MoS₂ and WS₂ of one or more layers. A change of insulator was 1.31 eV off (root mean square), where 0.5 was allowed and predicting no change gives 1.28. The values were 1.0 eV off, and the worst, one each of TiO₂ and ZnO, 2.5 eV. Three changes of channel on silica were 0.95 eV off, against 0.57. Six conduction edges by internal photoemission were from 0.4 eV too low to 1.4 eV too high. These figures are from before hydrogen was tethered to the anions in the melt. The channel's gap, which the barrier for electrons subtracts, is unchecked, as are the density, the permittivity and the bonds.", "properties": {}}, "caveats": ["The barriers rest on the dipoles of the film's faces, which the potential and the assumed amount of hydrogen set, and the standard errors leave that out. The potential feels no long-range field, and nothing keeps a film unpolarised. So a stack's barriers are for the film's middle, between faces whose own can differ by 2 eV. An insulator that is grown on a sheet may meet it quite differently, and its screening of the sheet's gap isn't included.", "A stack has a gap if r²SCAN gives it over 0.3 eV at its one k-point. The others are averaged in, and the mean is unsound if they are the majority.", "By our own rule, a cell is partly crystallised if its cations' strongest Bragg peak is over half a perfect crystal's. Glassy ones have 0.15 to 0.4 of it, and some lie between.", "The hybrid's gaps of these glasses can miss those of real films by about 2 eV either way. Silica's is 9.9 eV against a measured 8.9 (Afanas'ev and Stesmans, 2000).", "The quick quench leaves defects in some films, such as molecules of water, or silicon with under four anions."], "against_photoemission": "This very pair wasn't compared. In the check's ZrO₂ on monolayer WS₂, the barrier for holes is 0.57 eV below one group's measured value. This design may miss by another amount.", "this_stack": {"electron_barrier_ev": 2.078, "hole_barrier_ev": 1.912, "r2scan_gap_at_one_k_point_ev": 2.46}, "mean_of_all_stacks": {"electron_barrier_ev": 1.717, "hole_barrier_ev": 2.273, "percent_with_a_gap": 100.0}, "partly_crystallised": false, "strongest_bragg_peak_of_the_cations": 0.312, "closest_pair_across_without_hydrogen": {"atoms": "S–O", "angstrom": 3.03}, "hydrogens_on_no_anion": 0, "quench_ps": 13.8, "structure_from_learned_potential": {"lattice_angstrom": [[10.97, 0.0, 0.0], [-5.485, 9.5, 0.0], [0.0, 0.0, 24.016]], "sites_fractional": [["W", 0.187, 0.6682, 0.0634], ["S", 0.8532, 0.3342, 0.9982], ["S", 0.8535, 0.3344, 0.1281], ["W", 0.3535, 0.0012, 0.0634], ["S", 0.0203, 0.6674, 0.9982], ["S", 0.0201, 0.6683, 0.1281], ["W", 0.188, 0.1684, 0.0623], ["S", 0.8536, 0.8342, 0.9974], ["S", 0.8529, 0.8345, 0.1273], ["W", 0.3531, 0.5, 0.0631], ["S", 0.0202, 0.1682, 0.9976], ["S", 0.0215, 0.1673, 0.1265], ["W", 0.5201, 0.8357, 0.0631], ["S", 0.1856, 0.5007, 0.9988], ["S", 0.1867, 0.5009, 0.1281], ["W", 0.5203, 0.3348, 0.063], ["S", 0.1872, 0.0005, 0.998], ["S", 0.1856, 0.0012, 0.1276], ["W", 0.6879, 0.667, 0.0629], ["S", 0.3543, 0.3353, 0.9974], ["S", 0.3532, 0.3341, 0.1277], ["W", 0.8532, 0.0005, 0.0624], ["S", 0.5218, 0.6687, 0.9991], ["S", 0.5203, 0.6686, 0.1272], ["W", 0.6869, 0.1682, 0.0632], ["S", 0.3533, 0.8345, 0.9984], ["S", 0.3536, 0.8351, 0.1285], ["W", 0.8527, 0.5006, 0.0632], ["S", 0.5199, 0.1672, 0.9982], ["S", 0.5201, 0.168, 0.1283], ["W", 0.0193, 0.8339, 0.0628], ["S", 0.687, 0.5007, 0.9978], ["S", 0.6863, 0.501, 0.1286], ["W", 0.0194, 0.3341, 0.0631], ["S", 0.6863, 0.0014, 0.998], ["S", 0.6879, 0.0018, 0.1278], ["O", 0.6248, 0.2781, 0.3998], ["O", 0.9777, 0.6926, 0.7059], ["O", 0.2398, 0.8169, 0.6212], ["Al", 0.5031, 0.1376, 0.5593], ["Zr", 0.6034, 0.7416, 0.5373], ["Al", 0.7068, 0.8934, 0.3767], ["Zr", 0.8372, 0.1717, 0.3126], ["O", 0.1581, 0.312, 0.6551], ["O", 0.2649, 0.0673, 0.4698], ["Al", 0.302, 0.709, 0.5933], ["O", 0.5587, 0.5778, 0.5854], ["O", 0.245, 0.5599, 0.3305], ["O", 0.3487, 0.4931, 0.7287], ["Zr", 0.4443, 0.0366, 0.3037], ["O", 0.0976, 0.0712, 0.5587], ["Zr", 0.0492, 0.4944, 0.3798], ["O", 0.8985, 0.5658, 0.5116], ["O", 0.418, 0.8535, 0.2909], ["O", 0.1831, 0.1709, 0.3349], ["O", 0.6618, 0.4461, 0.287], ["Al", 0.731, 0.3027, 0.6138], ["O", 0.4198, 0.7736, 0.5379], ["Zr", 0.7803, 0.8299, 0.7717], ["Zr", 0.1575, 0.9124, 0.543], ["O", 0.8205, 0.9708, 0.7072], ["O", 0.3767, 0.054, 0.3804], ["O", 0.5998, 0.1051, 0.6078], ["Al", 0.3073, 0.4627, 0.2909], ["O", 0.3311, 0.0613, 0.5843], ["O", 0.0174, 0.2859, 0.3583], ["Zr", 0.7595, 0.5425, 0.7216], ["O", 0.5527, 0.7378, 0.3546], ["O", 0.2477, 0.6404, 0.8001], ["Al", 0.452, 0.1774, 0.4378], ["O", 0.9904, 0.7955, 0.5938], ["O", 0.636, 0.833, 0.6197], ["Zr", 0.1437, 0.0256, 0.2826], ["O", 0.7665, 0.7266, 0.6813], ["O", 0.7532, 0.6403, 0.7873], ["Zr", 0.0083, 0.6396, 0.6301], ["Al", 0.1185, 0.2229, 0.3885], ["Zr", 0.0114, 0.4626, 0.5131], ["O", 0.8164, 0.8582, 0.542], ["O", 0.0067, 0.8553, 0.4698], ["Al", 0.223, 0.4804, 0.679], ["Zr", 0.2169, 0.2336, 0.4983], ["Zr", 0.6928, 0.0338, 0.6742], ["O", 0.5638, 0.7495, 0.7398], ["O", 0.0753, 0.3032, 0.5277], ["O", 0.9788, 0.9219, 0.7896], ["O", 0.4477, 0.4636, 0.8215], ["O", 0.9668, 0.9565, 0.2378], ["Al", 0.8996, 0.96, 0.4787], ["O", 0.1248, 0.5764, 0.5785], ["Zr", 0.727, 0.1752, 0.4538], ["Zr", 0.8453, 0.656, 0.4533], ["O", 0.8129, 0.9757, 0.3182], ["Al", 0.5352, 0.4286, 0.5444], ["O", 0.6503, 0.18, 0.2955], ["O", 0.4534, 0.3297, 0.471], ["O", 0.8387, 0.2954, 0.5566], ["O", 0.9012, 0.3582, 0.4403], ["O", 0.3295, 0.0689, 0.2511], ["Zr", 0.4819, 0.5068, 0.4253], ["Zr", 0.8821, 0.9055, 0.6312], ["O", 0.6943, 0.0498, 0.3899], ["O", 0.7289, 0.1236, 0.7733], ["O", 0.3266, 0.7871, 0.4018], ["O", 0.221, 0.8055, 0.4933], ["Zr", 0.5404, 0.6399, 0.6687], ["O", 0.084, 0.0087, 0.6741], ["O", 0.2592, 0.3577, 0.4275], ["O", 0.465, 0.5885, 0.2525], ["Al", 0.9092, 0.1793, 0.5549], ["O", 0.453, 0.6498, 0.4634], ["O", 0.8682, 0.0837, 0.6149], ["Zr", 0.4284, 0.3363, 0.7576], ["Al", 0.6989, 0.344, 0.3323], ["O", 0.2157, 0.8963, 0.7412], ["O", 0.3762, 0.1864, 0.6802], ["O", 0.2513, 0.1684, 0.774], ["Al", 0.7573, 0.2893, 0.7523], ["Al", 0.3898, 0.7349, 0.3435], ["O", 0.1663, 0.5496, 0.4555], ["O", 0.5329, 0.1155, 0.4887], ["O", 0.7705, 0.8403, 0.4326], ["O", 0.5579, 0.4726, 0.6926], ["O", 0.1174, 0.558, 0.6915], ["O", 0.773, 0.2507, 0.6811], ["O", 0.3651, 0.6214, 0.8918], ["O", 0.6311, 0.8021, 0.8377], ["Zr", 0.6198, 0.5879, 0.3082], ["Zr", 0.0913, 0.6411, 0.7597], ["Zr", 0.4279, 0.6257, 0.8002], ["O", 0.4303, 0.4533, 0.3388], ["Al", 0.128, 0.0015, 0.7489], ["Al", 0.3241, 0.7162, 0.4708], ["O", 0.119, 0.8802, 0.3363], ["O", 0.0399, 0.1059, 0.4437], ["O", 0.8965, 0.4643, 0.7686], ["Zr", 0.1863, 0.8782, 0.4136], ["O", 0.3525, 0.6176, 0.6371], ["O", 0.915, 0.194, 0.2373], ["O", 0.6862, 0.582, 0.3853], ["O", 0.8146, 0.4817, 0.6383], ["O", 0.8778, 0.3972, 0.3294], ["O", 0.4945, 0.9528, 0.7022], ["O", 0.6208, 0.3303, 0.759], ["O", 0.0007, 0.6493, 0.4024], ["O", 0.812, 0.0728, 0.4966], ["O", 0.6402, 0.5751, 0.4923], ["Zr", 0.3488, 0.9857, 0.6763], ["O", 0.3479, 0.326, 0.5647], ["O", 0.6002, 0.3223, 0.5701], ["Zr", 0.228, 0.1914, 0.6304], ["O", 0.2058, 0.3438, 0.2415], ["H", 0.894, 0.9509, 0.2636], ["H", 0.1047, 0.3051, 0.2404], ["H", 0.4647, 0.616, 0.2141], ["H", 0.9298, 0.1214, 0.2209], ["H", 0.3734, 0.5528, 0.9147], ["H", 0.6561, 0.0646, 0.799], ["H", 0.6511, 0.8016, 0.8767], ["H", 0.2691, 0.5989, 0.8927]]}, "structure_after_r2scan": {"lattice_angstrom": [[10.97, 0.0, 0.0], [-5.485, 9.5, 0.0], [0.0, 0.0, 24.016]], "sites_fractional": [["W", 0.2028, 0.6618, 0.0658], ["S", 0.8692, 0.3275, 0.0001], ["S", 0.8687, 0.3281, 0.131], ["W", 0.3694, 0.9944, 0.0655], ["S", 0.0362, 0.6608, 0.0001], ["S", 0.0357, 0.6615, 0.1308], ["W", 0.2035, 0.1613, 0.0649], ["S", 0.8693, 0.8275, 0.9993], ["S", 0.8685, 0.8266, 0.1301], ["W", 0.3693, 0.494, 0.0653], ["S", 0.0359, 0.1612, 0.9999], ["S", 0.037, 0.1603, 0.1298], ["W", 0.536, 0.8287, 0.0651], ["S", 0.2009, 0.4936, 0.0012], ["S", 0.2025, 0.4943, 0.1311], ["W", 0.5362, 0.3278, 0.0654], ["S", 0.2031, 0.9943, 0.9998], ["S", 0.2019, 0.994, 0.1305], ["W", 0.7035, 0.6608, 0.0648], ["S", 0.37, 0.3283, 0.9997], ["S", 0.3697, 0.3276, 0.1307], ["W", 0.8691, 0.9937, 0.065], ["S", 0.5368, 0.6615, 0.0002], ["S", 0.5371, 0.6624, 0.1296], ["W", 0.7028, 0.1614, 0.0655], ["S", 0.3689, 0.8277, 1.0], ["S", 0.3698, 0.8283, 0.131], ["W", 0.8693, 0.4942, 0.0654], ["S", 0.536, 0.1609, 0.0001], ["S", 0.5361, 0.1612, 0.131], ["W", 0.0357, 0.8277, 0.065], ["S", 0.703, 0.4938, 0.9997], ["S", 0.7027, 0.4945, 0.1308], ["W", 0.0349, 0.3271, 0.0658], ["S", 0.7026, 0.9948, 0.9998], ["S", 0.7028, 0.9944, 0.1307], ["O", 0.6253, 0.2905, 0.4038], ["O", 0.981, 0.7022, 0.7074], ["O", 0.2492, 0.8167, 0.6294], ["Al", 0.4964, 0.145, 0.5613], ["Zr", 0.6008, 0.753, 0.5343], ["Al", 0.6891, 0.8873, 0.3768], ["Zr", 0.8217, 0.1647, 0.3138], ["O", 0.1549, 0.3123, 0.6554], ["O", 0.2587, 0.0857, 0.4684], ["Al", 0.303, 0.7146, 0.5922], ["O", 0.5558, 0.5877, 0.5817], ["O", 0.2309, 0.5526, 0.3274], ["O", 0.3481, 0.4973, 0.7272], ["Zr", 0.4135, 0.0153, 0.3028], ["O", 0.0941, 0.0806, 0.5585], ["Zr", 0.037, 0.4978, 0.3774], ["O", 0.8916, 0.5713, 0.5031], ["O", 0.4161, 0.8453, 0.2825], ["O", 0.1583, 0.1119, 0.357], ["O", 0.648, 0.4358, 0.2869], ["Al", 0.7288, 0.314, 0.614], ["O", 0.4123, 0.7847, 0.5346], ["Zr", 0.7787, 0.8369, 0.7718], ["Zr", 0.1517, 0.9267, 0.5348], ["O", 0.8177, 0.974, 0.7059], ["O", 0.3855, 0.0665, 0.3837], ["O", 0.5921, 0.114, 0.6107], ["Al", 0.2888, 0.4438, 0.2954], ["O", 0.3212, 0.0576, 0.5832], ["O", 0.0142, 0.2806, 0.3534], ["Zr", 0.761, 0.5508, 0.7197], ["O", 0.5376, 0.7274, 0.3532], ["O", 0.2504, 0.646, 0.8006], ["Al", 0.4495, 0.1899, 0.4397], ["O", 0.0007, 0.8083, 0.5915], ["O", 0.629, 0.8393, 0.6178], ["Zr", 0.1585, 0.0571, 0.28], ["O", 0.7674, 0.7315, 0.6772], ["O", 0.7503, 0.6471, 0.785], ["Zr", 0.0171, 0.6565, 0.6314], ["Al", 0.1052, 0.2168, 0.3908], ["Zr", 0.0055, 0.4706, 0.5113], ["O", 0.8153, 0.8632, 0.5421], ["O", 0.9987, 0.868, 0.4626], ["Al", 0.2211, 0.4817, 0.6779], ["Zr", 0.2107, 0.249, 0.4994], ["Zr", 0.6941, 0.0426, 0.6741], ["O", 0.5641, 0.7517, 0.7381], ["O", 0.0692, 0.3158, 0.5297], ["O", 0.9773, 0.9288, 0.7889], ["O", 0.4512, 0.4667, 0.8187], ["O", 0.9697, 0.9562, 0.2442], ["Al", 0.8867, 0.9661, 0.4791], ["O", 0.1235, 0.5948, 0.5739], ["Zr", 0.7184, 0.1799, 0.4543], ["Zr", 0.8393, 0.6649, 0.4473], ["O", 0.7988, 0.969, 0.3192], ["Al", 0.531, 0.4367, 0.5424], ["O", 0.6294, 0.1643, 0.3013], ["O", 0.4486, 0.3423, 0.4715], ["O", 0.8308, 0.3032, 0.5555], ["O", 0.9007, 0.3573, 0.4386], ["O", 0.3473, 0.1082, 0.2503], ["Zr", 0.4757, 0.5174, 0.424], ["Zr", 0.8825, 0.913, 0.6299], ["O", 0.6878, 0.0487, 0.3927], ["O", 0.7367, 0.1355, 0.7737], ["O", 0.3264, 0.7949, 0.3945], ["O", 0.2215, 0.829, 0.4823], ["Zr", 0.5397, 0.6454, 0.6658], ["O", 0.0796, 0.0119, 0.6743], ["O", 0.2496, 0.3617, 0.4255], ["O", 0.433, 0.5589, 0.2508], ["Al", 0.9019, 0.1875, 0.5552], ["O", 0.4438, 0.6571, 0.4618], ["O", 0.8657, 0.0904, 0.6145], ["Zr", 0.4293, 0.3406, 0.7547], ["Al", 0.6819, 0.332, 0.3329], ["O", 0.2187, 0.9055, 0.7418], ["O", 0.376, 0.1914, 0.6786], ["O", 0.2522, 0.1738, 0.7731], ["Al", 0.761, 0.2986, 0.7515], ["Al", 0.378, 0.7298, 0.3375], ["O", 0.1573, 0.5632, 0.4527], ["O", 0.5272, 0.1256, 0.4908], ["O", 0.7515, 0.8419, 0.4356], ["O", 0.5594, 0.4791, 0.6896], ["O", 0.1166, 0.5599, 0.6916], ["O", 0.7754, 0.2608, 0.6801], ["O", 0.3594, 0.5795, 0.8912], ["O", 0.6268, 0.8028, 0.8378], ["Zr", 0.6039, 0.5761, 0.305], ["Zr", 0.0935, 0.6453, 0.7597], ["Zr", 0.4274, 0.6287, 0.7985], ["O", 0.4183, 0.4406, 0.3397], ["Al", 0.1274, 0.0063, 0.7485], ["Al", 0.3177, 0.7312, 0.4656], ["O", 0.1839, 0.8993, 0.3189], ["O", 0.0249, 0.1202, 0.4502], ["O", 0.8983, 0.4722, 0.7687], ["Zr", 0.1851, 0.9059, 0.4049], ["O", 0.3475, 0.6133, 0.6333], ["O", 0.9047, 0.1854, 0.2381], ["O", 0.6797, 0.5916, 0.3812], ["O", 0.822, 0.4949, 0.6364], ["O", 0.8626, 0.3875, 0.3298], ["O", 0.5021, 0.9645, 0.7069], ["O", 0.6231, 0.3378, 0.7567], ["O", 0.994, 0.6605, 0.3933], ["O", 0.7968, 0.0739, 0.4998], ["O", 0.6356, 0.5846, 0.4888], ["Zr", 0.3552, 0.992, 0.6779], ["O", 0.344, 0.3327, 0.5655], ["O", 0.5947, 0.331, 0.5714], ["Zr", 0.225, 0.1925, 0.63], ["O", 0.1839, 0.2784, 0.2637], ["H", 0.8963, 0.9487, 0.2707], ["H", 0.0887, 0.2569, 0.2523], ["H", 0.4326, 0.6032, 0.2162], ["H", 0.8993, 0.1043, 0.2197], ["H", 0.3627, 0.4929, 0.8937], ["H", 0.6612, 0.0764, 0.7984], ["H", 0.6433, 0.7947, 0.8767], ["H", 0.2634, 0.5576, 0.8966]]}, "definitions": "The barrier for holes is the channel's valence edge less the insulator's, and that for electrons is the insulator's conduction edge less the channel's. By our own rule, the glass's valence edge passes over one filled level for every 20 anions, which in oxides usually puts it 0.2 to 0.7 eV under the highest, and with nitrogen can put it further. Its conduction edge passes over up to as many empty levels that are spread over fewer than ten atoms.", "run_times": ["r²SCAN and HSE06 on the channel in our DFT code, 2 runs (3 to 12 atoms): 22 to 28 s each on 16 vCPUs (AMD EPYC, Intel Xeon).", "melt, quench and vibrations of the glass with PET-MAD, 6 runs (112 atoms): 2,454 to 3,212 s each on 4 vCPUs (AMD EPYC).", "r²SCAN relaxation of the glass in our DFT code, 6 runs (112 atoms): 98 to 473 s each on 16 vCPUs (AMD EPYC, Intel Xeon).", "levels of the glass in our DFT code, once with HSE06 and twice with dielectric-dependent PBE0, 6 runs (112 atoms): 279 to 484 s each on 16 vCPUs (AMD EPYC, Intel Xeon).", "melt and quench of the film with PET-MAD, 16 runs (124 atoms): 737 to 2,290 s each on 4 vCPUs (AMD EPYC, Intel Xeon).", "relaxation of the sheet on the film with PET-MAD and D3, 16 runs (160 atoms): 264 to 735 s each on 4 vCPUs (AMD EPYC, Intel Xeon).", "r²SCAN+rVV10 relaxation of the stack in our DFT code, 16 runs (160 atoms): 63 to 152 s each on 16 vCPUs (AMD EPYC, Intel Xeon)."]}